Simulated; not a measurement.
{"formula": "TiW5Cr6", "space_group": "Immm", "property": "plasma frequency and Fermi velocity", "method": {"name": "r²SCAN", "program": "The DFT code and BoltzTraP2 26.3.1", "known_error": "In our tests on 28 metals, its plasma frequencies missed the measured ones by 13% in the median and were mostly too high, most of all in the magnets Fe and FeSn, at 1.7 and 2.6 times the measured."}, "notes": ["These are the figures of the magnetic order that is given, and can change much with that order.", "The remaining notes are on the crystal's structure and ground state.", "r²SCAN puts the magnetic metals Cr, Fe and Co too low in energy beside many of their compounds, so one that has been made can seem unstable, most of all where that element is among its competing phases.", "r²SCAN can give a metal moments that are too large, or that the real one lacks, and can choose the wrong order."], "caution": "Some of these results are doubtful; see the notes after them.", "values": {"plasma_frequency_eV": null, "rms_fermi_velocity_1e5_m_per_s": null, "resistivity_times_mean_free_path_1e-16_ohm_m2": null, "spin_polarisation_of_current_percent": null}, "structure": {"cell": {"a": 4.26, "b": 6.027, "c": 12.768}, "sites": [["Ti", "2a", 0, 0, 0], ["W", "2d", 0.5, 0, 0.5], ["W", "4i", 0, 0, 0.3335], ["W", "4j", 0.5, 0, 0.166], ["Cr", "4h", 0, 0.2481, 0.5], ["Cr", "8l", 0, 0.251, 0.1677]], "relaxed_in": "r²SCAN", "starting_structure": "a calculated one from the Alexandria database"}, "ground_state": {"method": "r²SCAN", "program": "dft", "energy_above_hull_meV_per_atom": 147, "magnetic_order": "ferromagnetic", "kind_of_order_is_decided_in_this_method": false}, "notes_on_the_results": {"notes": ["The sums over the Fermi surface are at 300 K, without spin–orbit coupling. The plasma frequency is Drude's, unscreened. All electrons are taken to have one mean free path λ, which isn't calculated. Correlations that make electrons heavier are left out. The figures below failed a check, so they are only a guide, and aren't given as values.", "The plasma frequency is 4.93 eV along b, 4.83 along a and 4.74 along c, with a root mean square of 4.83. The root-mean-square velocity is 5.70 × 10⁵ m/s.", "The resistivity times λ is 12.6 × 10⁻¹⁶ Ω m² along b, 13.1 along c and 13.2 along a, with a harmonic mean of 13.0.", "The mean plasma frequency is 2.30 eV for the majority spin and 4.25 eV for the minority spin, which add in squares. In these sums the two spins have 0.13 and 0.25 states per eV and atom, with root-mean-square velocities of 4.66 and 6.16 × 10⁵ m/s. With one relaxation time, the current's spin polarisation is 55%, in favour of the minority spin.", "These figures fail our check of the slopes at some points, where the interpolated ones are about 6% too shallow.", "The remaining notes are on the crystal's structure and ground state.", "The magnetic order is undecided, since the lowest states are too close to rank with confidence."]}, "run_times": {"this_property": ["r²SCAN single point with band energies, 44 runs (12 atoms, 540 k-points, spin-polarised): from 28 s (bands at 93 k-points) to 51 s (bands at 539 k-points) on 16 vCPUs, summing to 30 min.", "BoltzTraP2, band interpolation and Boltzmann transport, 4 runs (12 atoms): from 10 s (19 bands, 93 irreducible k-points) to 21 s (19 bands, 1,455 irreducible k-points) on 4 vCPUs, summing to 57 s.", "BoltzTraP2, band interpolation and Boltzmann transport, 2 runs (12 atoms, 20 bands): 60 s (4,232 irreducible k-points) and 11 min (12,926 irreducible k-points) on 32 vCPUs.", "Together these used 15 vCPU-hours."]}}